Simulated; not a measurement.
{"formula": "C", "crystal": "diamond", "space_group": "Fd-3m", "property": "how much a point defect lowers the lattice thermal conductivity", "of": {"defect": "Ag on C's site", "site": "8a (0.125, 0.125, 0.125)", "charge": 0, "unpaired_electrons": 3, "guest's_distance_from_that_site_in_r²SCAN_Å": 0.0, "masses_amu": {"Ag": 107.9, "C": 12.0}, "1e20_per_cm3_as_percent_of_the_atoms": 0.056}, "series": ["Defects on C's site in diamond, at a charge of 0, as scatterers of heat", "Ag on C's site in diamond, at each charge, as a scatterer of heat", "Ag on C's site in different crystals, at a charge of 0, as a scatterer of heat"], "method": {"programs": "VASP 6.6.1 for the forces, phono3py 4.13 for three-phonon scattering and the Boltzmann equation, FourPhonon 1.3 for four-phonon scattering, and our own scripts for the sum over the three lowest branches, isotope scattering (by Tamura's formula), relaxations, force constants and T-matrix", "steps": ["The defect's spin and starting structure were taken from a separate search of ours in VASP, among several structures. By that search's energies in r²SCAN, set against HSE06's band edges, this is its stable charge for Fermi levels from 1.64 to 3.51 eV above the valence-band top, in a gap of 5.3 eV.", "It was relaxed in r²SCAN in supercells of 64 and 216 sites, and from r²SCAN's structure in HSE06 and in PBEsol in 64, each at that method's own lattice constants, with its spin held. Since one k-point can distort a defect in the small supercell, r²SCAN relaxed it there with 4 symmetric ones, and the force that one alone then leaves was taken out of the other two methods' relaxations. Its distances and stretching constants are given for the large supercell in r²SCAN, and for the small one in the other two. ", "In each of those, force constants were calculated for the guest and its first neighbours, and for any far-moved or spin-bearing atoms and their neighbours, by moves of ±0.02 Å, with symmetry used for equivalent atoms. HSE06 and PBEsol take the change from the small supercell to the large one from r²SCAN. Further out, to about 7 Å, the change in the force constants comes from the defect's strain and the pure crystal's third-order constants.", "Each phonon's rate of scattering is the T-matrix's, which holds to all orders for one defect in an endless crystal (after Mingo and others, 2010). It's averaged over the defect's orientations, multiplied by the concentration, and added to the phonon's other rates. A rate that is given for a frequency is a weighted mean over the phonons within about 12% of it, each scaled to it as the fourth power (or within about 20% and as the square, for the pure crystal's). So near a sharp resonance it can be far from the rate at that very frequency. Mass and bonds interfere, so their separate parts don't add up to the whole. A resonance here is a frequency at which one scattering channel's phase shift rises through an odd multiple of π/2, where that channel scatters as strongly as it can. It may be sharp or very broad, and is counted only if the shift goes on by at least 0.1π before it falls back. The shifts are found with the crystal's spectrum smoothed over about 0.2% of its highest frequency, so a resonance that needs a sharper feature of that spectrum, such as a flat band's edge, isn't counted. In 200 tests on coarser grids of frequencies and wavevectors, 96% gave the same result within 3%. In the others the lowest resonance moved by up to 60%, or was found on only one grid.", "The pure crystal was relaxed in each method, at 0 K and with no thermal expansion. HSE06's was relaxed in r²SCAN with the hybrid's change in the forces and stress added, as found in a supercell of 64 atoms.", "Its harmonic force constants come from moving each atom by ±0.02 Å, in r²SCAN in a supercell of 216 atoms. HSE06's and PBEsol's are those, plus the method's own difference from r²SCAN in 64 atoms. Each supercell has one k-point, away from Γ, and a cutoff of 420 eV.", "Its third- and fourth-order constants were fitted to the forces in small, randomly shaken supercells, in r²SCAN and in PBEsol. HSE06 has no fit of its own. It takes r²SCAN's, with the third order multiplied by 1.06, the ratio of the two methods' cubic forces in one shaken supercell.", "The conductivity is the lattice's alone, with three-phonon, four-phonon and natural isotope scattering, and is a mean over directions unless one is named. Relaxation times were summed over a mesh of 29,791 wavevectors, except in the three lowest branches, which our own script summed over 6,000 distinct ones that crowd towards Γ. There the three- and four-phonon rates are interpolated, with the three-phonon ones near Γ calculated on meshes two and four times as fine. For longer waves than were calculated, both are taken to fall as the square of the frequency. What the full solution of the Boltzmann equation adds to the relaxation times' result was taken from a mesh of 9,261 wavevectors, and the tunnelling between branches was added."], "known_error": "This method missed our pass mark against measurements at 300 K. For 11 impurities that give few free carriers, r²SCAN's added thermal resistivity is typically off by a factor of 1.6, either way, where the mark was 1.5. The worst three are off by 2.5 to 3, and the conductivity itself typically by 22%. Of 21 pairs of their samples that differ clearly, 15 are in the right order. A twelfth impurity gave no result. The change in the force constants is cut off beyond the nearest atoms, in every method alike. Against r²SCAN's own forces for a frozen sound wave, on ten dopants, that put the bonds' part of the scattering off by about 10% in the middle of the acoustic band, and by a typical factor of 1.5 (2.7 at worst) at the lowest frequencies tested, either way. Against published calculations of 12 defects, r²SCAN's added resistivity is within 40% for nine. For three shallow dopants it's about two to four times smaller than theirs, which we haven't explained."}, "results": {"r²SCAN": {"mean_conductivity_at_300_K_W_per_m_K": {"pure": 2250, "1e17 per cm³": 2230, "1e18 per cm³": 2090, "1e19 per cm³": 1480, "1e20 per cm³": 500, "1e21 per cm³": 117}, "defects_per_cm3_that_lower_it_by": {"a tenth": 1.6e+18, "half": 2.1e+19}, "with_1e20_defects_per_cm3": {"fall_at_300_K_percent": 78, "added_thermal_resistivity_at_300_K_m_K_per_kW": 1.6, "conductivity_at_300_K_with_part_of_the_scattering_W_per_m_K": {"the change of mass alone": 521, "the change of the bonds alone": 733}, "other_conductivities_W_per_m_K": {"at 200 K": {"pure": 4770, "with_defects": 634}, "at 400 K": {"pure": 1540, "with_defects": 466}, "at 600 K": {"pure": 964, "with_defects": 412}, "with boundaries that limit free paths to 20 nm, at 300 K": {"pure": 77.9, "with_defects": 62.9}, "with boundaries that limit free paths to 100 nm, at 300 K": {"pure": 314, "with_defects": 172}, "with boundaries that limit free paths to 1000 nm, at 300 K": {"pure": 1220, "with_defects": 330}}, "below_which_half_of_the_heat_is_carried_by_relaxation_times_at_300_K": {"frequency_THz": {"pure": 14}, "free_path_nm": {"pure": 500}}, "mean_scattering_rates_of_phonons_at_300_K_per_ns": {"4 THz": {"by_the_defects": 16, "by_their_mass_alone": 4.6, "by_their_bonds_alone": 0.32, "in_the_pure_crystal": 4.3}, "6 THz": {"by_the_defects": 480, "by_their_mass_alone": 68, "by_their_bonds_alone": 1.8, "in_the_pure_crystal": 8.7}, "8 THz": {"by_the_defects": 46, "by_their_mass_alone": 880, "by_their_bonds_alone": 7.7, "in_the_pure_crystal": 13}, "12 THz": {"by_the_defects": 47, "by_their_mass_alone": 120, "by_their_bonds_alone": 260, "in_the_pure_crystal": 19}, "16 THz": {"by_the_defects": 100, "by_their_mass_alone": 62, "by_their_bonds_alone": 130, "in_the_pure_crystal": 21}, "24 THz": {"by_the_defects": 110, "by_their_mass_alone": 76, "by_their_bonds_alone": 100, "in_the_pure_crystal": 40}}}, "lowest_resonance": {"frequency_THz": 5.4}, "the_guest's_neighbours": [{"to": "4 C", "distance_Å": 1.9, "stretching_constant_eV_per_Å2": 23.2}], "C's_neighbours_in_the_pure_crystal": [{"to": "4 C", "distance_Å": 1.54, "stretching_constant_eV_per_Å2": 13.8}], "principal_stiffnesses_against_moving_that_atom_alone_eV_per_Å2": {"Ag": [36.3, 36.3, 36.3], "C in the pure crystal": [46.2, 46.2, 46.2]}}, "HSE06": {"mean_conductivity_at_300_K_W_per_m_K": {"pure": 2510, "1e17 per cm³": 2480, "1e18 per cm³": 2320, "1e19 per cm³": 1620, "1e20 per cm³": 541, "1e21 per cm³": 126}, "defects_per_cm3_that_lower_it_by": {"a tenth": 1.4e+18, "half": 2e+19}, "with_1e20_defects_per_cm3": {"fall_at_300_K_percent": 78, "added_thermal_resistivity_at_300_K_m_K_per_kW": 1.4, "conductivity_at_300_K_with_part_of_the_scattering_W_per_m_K": {"the change of mass alone": 557, "the change of the bonds alone": 820}, "other_conductivities_W_per_m_K": {"at 200 K": {"pure": 5440, "with_defects": 686}, "at 400 K": {"pure": 1700, "with_defects": 505}, "at 600 K": {"pure": 1060, "with_defects": 449}, "with boundaries that limit free paths to 20 nm, at 300 K": {"pure": 79.3, "with_defects": 64.3}, "with boundaries that limit free paths to 100 nm, at 300 K": {"pure": 323, "with_defects": 178}, "with boundaries that limit free paths to 1000 nm, at 300 K": {"pure": 1300, "with_defects": 348}}, "below_which_half_of_the_heat_is_carried_by_relaxation_times_at_300_K": {"frequency_THz": {"pure": 14}, "free_path_nm": {"pure": 580}}, "mean_scattering_rates_of_phonons_at_300_K_per_ns": {"4 THz": {"by_the_defects": 16, "by_their_mass_alone": 4.3, "by_their_bonds_alone": 0.33, "in_the_pure_crystal": 3.3}, "6 THz": {"by_the_defects": 380, "by_their_mass_alone": 59, "by_their_bonds_alone": 1.9, "in_the_pure_crystal": 6.9}, "8 THz": {"by_the_defects": 42, "by_their_mass_alone": 840, "by_their_bonds_alone": 7.9, "in_the_pure_crystal": 11}, "12 THz": {"by_the_defects": 45, "by_their_mass_alone": 130, "by_their_bonds_alone": 290, "in_the_pure_crystal": 17}, "16 THz": {"by_the_defects": 100, "by_their_mass_alone": 64, "by_their_bonds_alone": 120, "in_the_pure_crystal": 19}, "24 THz": {"by_the_defects": 110, "by_their_mass_alone": 75, "by_their_bonds_alone": 100, "in_the_pure_crystal": 38}}}, "lowest_resonance": {"frequency_THz": 5.3}, "the_guest's_neighbours": [{"to": "4 C", "distance_Å": 1.88, "stretching_constant_eV_per_Å2": 24.8}], "C's_neighbours_in_the_pure_crystal": [{"to": "4 C", "distance_Å": 1.53, "stretching_constant_eV_per_Å2": 15.6}], "principal_stiffnesses_against_moving_that_atom_alone_eV_per_Å2": {"Ag": [36.9, 36.9, 36.9], "C in the pure crystal": [48.9, 48.9, 48.9]}}, "PBEsol": {"mean_conductivity_at_300_K_W_per_m_K": {"pure": 2220, "1e17 per cm³": 2200, "1e18 per cm³": 2060, "1e19 per cm³": 1470, "1e20 per cm³": 503, "1e21 per cm³": 117}, "defects_per_cm3_that_lower_it_by": {"a tenth": 1.5e+18, "half": 2.2e+19}, "with_1e20_defects_per_cm3": {"fall_at_300_K_percent": 77, "added_thermal_resistivity_at_300_K_m_K_per_kW": 1.5, "conductivity_at_300_K_with_part_of_the_scattering_W_per_m_K": {"the change of mass alone": 521, "the change of the bonds alone": 756}, "other_conductivities_W_per_m_K": {"at 200 K": {"pure": 4770, "with_defects": 640}, "at 400 K": {"pure": 1510, "with_defects": 467}, "at 600 K": {"pure": 934, "with_defects": 410}, "with boundaries that limit free paths to 20 nm, at 300 K": {"pure": 79.5, "with_defects": 64.3}, "with boundaries that limit free paths to 100 nm, at 300 K": {"pure": 319, "with_defects": 176}, "with boundaries that limit free paths to 1000 nm, at 300 K": {"pure": 1210, "with_defects": 334}}, "below_which_half_of_the_heat_is_carried_by_relaxation_times_at_300_K": {"frequency_THz": {"pure": 14}, "free_path_nm": {"pure": 490}}, "mean_scattering_rates_of_phonons_at_300_K_per_ns": {"4 THz": {"by_the_defects": 17, "by_their_mass_alone": 5.0, "by_their_bonds_alone": 0.33, "in_the_pure_crystal": 4.1}, "6 THz": {"by_the_defects": 450, "by_their_mass_alone": 79, "by_their_bonds_alone": 1.8, "in_the_pure_crystal": 8.2}, "8 THz": {"by_the_defects": 46, "by_their_mass_alone": 860, "by_their_bonds_alone": 7.6, "in_the_pure_crystal": 13}, "12 THz": {"by_the_defects": 48, "by_their_mass_alone": 110, "by_their_bonds_alone": 240, "in_the_pure_crystal": 19}, "16 THz": {"by_the_defects": 110, "by_their_mass_alone": 61, "by_their_bonds_alone": 130, "in_the_pure_crystal": 22}, "24 THz": {"by_the_defects": 110, "by_their_mass_alone": 80, "by_their_bonds_alone": 95, "in_the_pure_crystal": 42}}}, "lowest_resonance": {"frequency_THz": 5.4}, "the_guest's_neighbours": [{"to": "4 C", "distance_Å": 1.88, "stretching_constant_eV_per_Å2": 23.9}], "C's_neighbours_in_the_pure_crystal": [{"to": "4 C", "distance_Å": 1.54, "stretching_constant_eV_per_Å2": 14.2}], "principal_stiffnesses_against_moving_that_atom_alone_eV_per_Å2": {"Ag": [35.9, 35.9, 35.9], "C in the pure crystal": [45.1, 45.1, 45.1]}}}, "agreement": "At 300 K, 1e20 of these defects per cm³ lower the mean conductivity by 78% in r²SCAN, 78% in HSE06 and 77% in PBEsol. So the methods agree closely on the added resistivity, whose largest value is 1.07 times the smallest. Beside that of the C that it replaces, the guest's mean stiffness is 21% lower in r²SCAN, 24% lower in HSE06 and 20% lower in PBEsol. In every method the change of mass alone scatters more than that of the bonds. The lowest resonance is at 5.4 THz in r²SCAN, 5.3 THz in HSE06 and 5.4 THz in PBEsol.", "structure": {"host": {"cell_in_Å": {"r²SCAN": {"a": 3.561}, "HSE06": {"a": 3.543}, "PBEsol": {"a": 3.555}}, "sites_in_r²SCAN": [["C", "8a", 0.125, 0.125, 0.125]], "origin_choice": 2, "starting_structure": "a measured one from the Crystallography Open Database"}, "the_guest's_place_in_r²SCAN_as_fractions_of_the_cell": [0.125, 0.125, 0.125], "nearby_atoms_in_r²SCAN_in_Å_from_the_guest_with_x_along_a_and_y_in_the_plane_of_a_and_b": [["Ag", 0.0, 0.0, 0.0], ["C", 1.1, -1.1, 1.1], ["C", 1.1, 1.1, -1.1], ["C", -1.1, 1.1, 1.1], ["C", -1.1, -1.1, -1.1], ["C", -0.02, 1.82, 1.82], ["C", -0.02, -1.82, -1.82], ["C", -1.82, -1.82, -0.02], ["C", -1.82, 0.02, 1.82], ["C", 1.82, 1.82, -0.02], ["C", 1.82, 0.02, -1.82], ["C", 0.02, 1.82, -1.82], ["C", -1.82, -0.02, -1.82], ["C", -1.82, 1.82, 0.02], ["C", 0.02, -1.82, 1.82], ["C", 1.82, -1.82, 0.02], ["C", 1.82, -0.02, 1.82]]}, "notes": {"on all the methods": ["These values are for this defect alone, spread at random, with no clusters or precipitates. The higher concentrations may be far more than the crystal can dissolve.", "Scattering by the defect's spin, or by its hopping between equivalent distortions, is left out.", "Spin–orbit coupling is left out.", "In r²SCAN, the added resistivity at 1e20 per cm³ changes by 1.1% without the finest mesh of wavevectors, by relaxation times.", "In the small supercell, one k-point leaves a force of up to 0.26 eV/Å in r²SCAN on the structure that was relaxed with several. So the defect feels its periodic images strongly there, and the other methods' differences from r²SCAN are less sure.", "The pure crystal's own force constants and scattering rates were calculated once beforehand, in 65 core-hours, which the runs below leave out."]}, "run_times": ["r²SCAN relaxation in VASP, 2 runs (64 to 216 atoms): 261 to 652 s each on 32 vCPUs (AMD EPYC).", "r²SCAN relaxation in VASP (64 atoms): 76 s on 16 vCPUs (AMD EPYC).", "r²SCAN force constants in VASP (64 atoms): 597 s on 16 vCPUs (AMD EPYC).", "the change in the force constants, and the supercell's stability, 4 runs: 1 to 3 s each on 4 vCPUs (AMD EPYC, Intel Xeon).", "r²SCAN force constants in VASP, 3 runs (216 atoms): 875 to 1,031 s each on 32 vCPUs (AMD EPYC, Intel Xeon).", "the T-matrix, and the Boltzmann equation in phono3py, 3 runs: 298 to 424 s each on 16 vCPUs (Intel Xeon).", "the scattering's phase shifts, for any resonances, 3 runs: 96 to 111 s each on 16 vCPUs (AMD EPYC, Intel Xeon).", "HSE06 relaxation in VASP (64 atoms): 301 s on 16 vCPUs (AMD EPYC).", "HSE06 single point, with the orbitals' phases, in VASP (64 atoms): 142 s on 16 vCPUs (Intel Xeon).", "HSE06 force constants in VASP (64 atoms): 956 s on 16 vCPUs (AMD EPYC).", "PBEsol relaxation in VASP (64 atoms): 62 s on 16 vCPUs (AMD EPYC).", "PBEsol force constants in VASP (64 atoms): 160 s on 16 vCPUs (AMD EPYC)."]}